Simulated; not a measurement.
{"formula": "Co5RhPt6", "space_group": "Immm", "property": "plasma frequency and Fermi velocity", "method": {"name": "r²SCAN", "program": "The DFT code and BoltzTraP2 26.3.1", "known_error": "In our tests on 28 metals, its plasma frequencies missed the measured ones by 13% in the median and were mostly too high, most of all in the magnets Fe and FeSn, at 1.7 and 2.6 times the measured."}, "notes": ["BoltzTraP2 interpolated the bands from 11197 irreducible k-points. The sums over the Fermi surface are at 300 K, without spin–orbit coupling. The plasma frequency is Drude's, unscreened. All electrons are taken to have one mean free path λ, which isn't calculated. Correlations that make electrons heavier are left out.", "These are the figures of the magnetic order that is given, and can change much with that order.", "The remaining notes are on the crystal's structure and ground state.", "The magnetic orders were compared without spin–orbit coupling, which is strong on Rh, and can change which is lowest.", "r²SCAN can give a metal moments that are too large, or that the real one lacks, and can choose the wrong order."], "values": {"plasma_frequency_eV": 4.58, "rms_fermi_velocity_1e5_m_per_s": 4.74, "resistivity_times_mean_free_path_1e-16_ohm_m2": 14.3, "lowest_plasma_frequency_eV": 3.96, "highest_plasma_frequency_eV": 5.07, "resistivity_times_mean_free_path_along_best_axis_1e-16_ohm_m2": 11.8, "resistivity_times_mean_free_path_along_worst_axis_1e-16_ohm_m2": 16.7, "spin_polarisation_of_current_percent": 64}, "structure": {"cell": {"a": 3.843, "b": 7.536, "c": 11.343}, "sites": [["Co", "2a", 0, 0, 0], ["Co", "4i", 0, 0, 0.3368], ["Co", "4j", 0.5, 0, 0.1719], ["Rh", "2d", 0.5, 0, 0.5], ["Pt", "4h", 0, 0.2608, 0.5], ["Pt", "8l", 0, 0.2428, 0.1679]], "relaxed_in": "r²SCAN", "starting_structure": "a calculated one from the Alexandria database"}, "ground_state": {"method": "r²SCAN", "program": "dft", "energy_above_hull_meV_per_atom": 0, "magnetic_order": "ferromagnetic"}, "notes_on_the_results": {"notes": ["The plasma frequency is 5.07 eV along a, 4.63 along c and 3.96 along b, with a root mean square of 4.58.", "The resistivity times λ is 11.8 × 10⁻¹⁶ Ω m² along a, 15.3 along c and 16.7 along b, with a harmonic mean of 14.3.", "The mean plasma frequency is 4.15 eV for the majority spin and 1.93 eV for the minority spin, which add in squares. In these sums the two spins have 0.17 and 0.32 states per eV and atom, with root-mean-square velocities of 7.37 and 2.46 × 10⁵ m/s. With one relaxation time, the current's spin polarisation is 64%, in favour of the majority spin."]}, "run_times": {"this_property": ["r²SCAN single point with band energies, 61 runs (12 atoms, 648 k-points, spin-polarised): from 33 s (bands at 264 k-points) to 81 s (bands at 320 k-points) on 16 vCPUs (AMD EPYC), summing to 46 min.", "BoltzTraP2, band interpolation and Boltzmann transport, 4 runs (12 atoms): from 16 s (18 bands, 78 irreducible k-points) to 38 s (21 bands, 1,319 irreducible k-points) on 4 vCPUs (AMD EPYC), summing to 1.8 min.", "BoltzTraP2, band interpolation and Boltzmann transport, 2 runs (12 atoms, 21 bands): 94 s (3,789 irreducible k-points) and 8.3 min (11,197 irreducible k-points) on 32 vCPUs.", "Together these used 18 vCPU-hours."]}}